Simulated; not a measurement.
{"formula": "C2H4Ba2F2O6S2", "space_group": "P2_1/c", "property": "infrared spectrum", "method": {"name": "r²SCAN+rVV10, from the harmonic vibrations at Γ and the Born charges, with the response to a field in r²SCAN", "program": "dft", "known_error": "In our tests of r²SCAN on 200 measured infrared and Raman lines of 41 crystals, half of the frequencies were within 1.6% and nine in ten within 7%, soft ones worst, but no intensity was compared with a measurement."}, "notes": ["By symmetry, the optical modes are 27Ag + 27Bg, seen in Raman spectra alone; and 26Au + 25Bu, seen in infrared spectra alone.", "Only a few kinds of bond are examined in naming a mode's motion, so it may also stretch others.", "The lines are at their harmonic, transverse frequencies. Stability away from Γ wasn't calculated. Intensities are areas, averaged over directions and for a mole of the formula as it's written. A relative one has the largest as 100, and is null where symmetry forbids the line. Brackets give the direction of the field that is absorbed. Only the main shares of the kinetic energy are given.", "Harmonic stretches of bonds to H lie several per cent above the real ones.", "The remaining notes are on the crystal's structure and ground state.", "The gap in r²SCAN+rVV10 is typically 20 to 30% too narrow, by our tests."], "structure": {"cell": {"a": 10.692, "b": 6.62, "c": 6.8, "beta": 106.33}, "sites": [["Ba", "4e", 0.1156, 0.0289, 0.2841], ["H", "4e", 0.4334, 0.5462, 0.6692], ["H", "4e", 0.4404, 0.196, 0.0586], ["C", "4e", 0.441, 0.0337, 0.0326], ["O", "4e", 0.1853, 0.0408, 0.9124], ["O", "4e", 0.2987, 0.7414, 0.3039], ["O", "4e", 0.2991, 0.0958, 0.6576], ["S", "4e", 0.2956, 0.524, 0.3375], ["F", "4e", 0.0176, 0.7264, 0.0052]], "relaxed_in": "r²SCAN+rVV10", "starting_structure": "a measured one from the Crystallography Open Database"}, "values": {"infrared_active_lines": 51, "strongest_line_cm-1": 1209, "its_intensity_km_per_mol": 1446, "total_intensity_km_per_mol": 5716, "highest_polar_longitudinal_frequency_cm-1": 3140, "lines": [{"frequency_cm-1": 46, "symmetry": "Au (∥ b)", "relative_intensity": 2, "raman_active": false, "kinetic_energy": "O 51%, Ba 36%"}, {"frequency_cm-1": 51, "symmetry": "Bg", "relative_intensity": null, "raman_active": true, "kinetic_energy": "O 75%", "motion": "turns C₂H₄O₆S₂ groups"}, {"frequency_cm-1": 73, "symmetry": "Ag", "relative_intensity": null, "raman_active": true, "kinetic_energy": "Ba 55%, O 33%"}, {"frequency_cm-1": 74, "symmetry": "Au (∥ b)", "relative_intensity": 0, "raman_active": false, "kinetic_energy": "Ba 75%"}, {"frequency_cm-1": 80, "symmetry": "Bg", "relative_intensity": null, "raman_active": true, "kinetic_energy": "Ba 78%"}, {"frequency_cm-1": 82, "symmetry": "Bu (⊥ b)", "relative_intensity": 2, "raman_active": false, "kinetic_energy": "O 76%", "motion": "bends C₂H₄O₆S₂ groups"}, {"frequency_cm-1": 83, "symmetry": "Ag", "relative_intensity": null, "raman_active": true, "kinetic_energy": "Ba 45%, O 41%"}, {"frequency_cm-1": 88, "symmetry": "Ag", "relative_intensity": null, "raman_active": true, "kinetic_energy": "Ba 74%, O 19%"}, {"frequency_cm-1": 90, "symmetry": "Bg", "relative_intensity": null, "raman_active": true, "kinetic_energy": "O 40%, Ba 23%", "motion": "turns C₂H₄O₆S₂ groups"}, {"frequency_cm-1": 92, "symmetry": "Au (∥ b)", "relative_intensity": 2, "raman_active": false, "kinetic_energy": "Ba 42%, O 34%, S 17%"}, {"frequency_cm-1": 95, "symmetry": "Bg", "relative_intensity": null, "raman_active": true, "kinetic_energy": "Ba 74%, O 17%"}, {"frequency_cm-1": 105, "symmetry": "Bu (⊥ b)", "relative_intensity": 4, "raman_active": false, "kinetic_energy": "Ba 42%, O 29%, S 18%", "motion": "shifts C₂H₄O₆S₂ groups"}, {"frequency_cm-1": 108, "symmetry": "Au (∥ b)", "relative_intensity": 2, "raman_active": false, "kinetic_energy": "O 43%, Ba 31%"}, {"frequency_cm-1": 118, "symmetry": "Bu (⊥ b)", "relative_intensity": 2, "raman_active": false, "kinetic_energy": "O 38%, Ba 36%, C 18%", "motion": "bends C₂H₄O₆S₂ groups"}, {"frequency_cm-1": 118, "symmetry": "Ag", "relative_intensity": null, "raman_active": true, "kinetic_energy": "Ba 63%, O 31%"}, {"frequency_cm-1": 123, "symmetry": "Bg", "relative_intensity": null, "raman_active": true, "kinetic_energy": "O 53%, S 22%, Ba 17%", "motion": "turns C₂H₄O₆S₂ groups"}, {"frequency_cm-1": 124, "symmetry": "Ag", "relative_intensity": null, "raman_active": true, "kinetic_energy": "Ba 41%, O 38%, S 15%"}, {"frequency_cm-1": 126, "symmetry": "Ag", "relative_intensity": null, "raman_active": true, "kinetic_energy": "O 69%, S 25%", "motion": "turns C₂H₄O₆S₂ groups"}, {"frequency_cm-1": 127, "symmetry": "Au (∥ b)", "relative_intensity": 0, "raman_active": false, "kinetic_energy": "O 42%, Ba 25%, S 19%", "motion": "shifts C₂H₄O₆S₂ groups"}, {"frequency_cm-1": 131, "symmetry": "Bu (⊥ b)", "relative_intensity": 0, "raman_active": false, "kinetic_energy": "O 55%, Ba 20%, S 18%"}, {"frequency_cm-1": 135, "symmetry": "Au (∥ b)", "relative_intensity": 0, "raman_active": false, "kinetic_energy": "O 48%, S 22%", "motion": "shifts C₂H₄O₆S₂ groups"}, {"frequency_cm-1": 139, "symmetry": "Bu (⊥ b)", "relative_intensity": 2, "raman_active": false, "kinetic_energy": "O 35%, C 25%, Ba 18%"}, {"frequency_cm-1": 146, "symmetry": "Bg", "relative_intensity": null, "raman_active": true, "kinetic_energy": "Ba 81%"}, {"frequency_cm-1": 154, "symmetry": "Au (∥ b)", "relative_intensity": 3, "raman_active": false, "kinetic_energy": "O 48%, C 27%", "motion": "bends C₂H₄O₆S₂ groups"}, {"frequency_cm-1": 154, "symmetry": "Bu (⊥ b)", "relative_intensity": 0, "raman_active": false, "kinetic_energy": "Ba 33%, O 33%"}, {"frequency_cm-1": 162, "symmetry": "Ag", "relative_intensity": null, "raman_active": true, "kinetic_energy": "O 31%, H 29%, C 28%", "motion": "bends C₂H₄O₆S₂ groups"}, {"frequency_cm-1": 171, "symmetry": "Bg", "relative_intensity": null, "raman_active": true, "kinetic_energy": "O 37%, H 19%, C 18%", "motion": "bends C₂H₄O₆S₂ groups"}, {"frequency_cm-1": 171, "symmetry": "Au (∥ b)", "relative_intensity": 2, "raman_active": false, "kinetic_energy": "O 58%, C 20%, F 15%", "motion": "bends C₂H₄O₆S₂ groups"}, {"frequency_cm-1": 186, "symmetry": "Ag", "relative_intensity": null, "raman_active": true, "kinetic_energy": "F 94%"}, {"frequency_cm-1": 191, "symmetry": "Bu (⊥ b)", "relative_intensity": 9, "raman_active": false, "kinetic_energy": "F 87%"}, {"frequency_cm-1": 202, "symmetry": "Bu (⊥ b)", "relative_intensity": 6, "raman_active": false, "kinetic_energy": "O 59%, C 17%", "motion": "bends C₂H₄O₆S₂ groups"}, {"frequency_cm-1": 203, "symmetry": "Bg", "relative_intensity": null, "raman_active": true, "kinetic_energy": "F 81%"}, {"frequency_cm-1": 208, "symmetry": "Au (∥ b)", "relative_intensity": 0, "raman_active": false, "kinetic_energy": "F 75%, O 17%"}, {"frequency_cm-1": 216, "symmetry": "Au (∥ b)", "relative_intensity": 15, "raman_active": false, "kinetic_energy": "F 87%"}, {"frequency_cm-1": 221, "symmetry": "Ag", "relative_intensity": null, "raman_active": true, "kinetic_energy": "F 90%"}, {"frequency_cm-1": 223, "symmetry": "Bu (⊥ b)", "relative_intensity": 13, "raman_active": false, "kinetic_energy": "F 89%"}, {"frequency_cm-1": 225, "symmetry": "Bg", "relative_intensity": null, "raman_active": true, "kinetic_energy": "O 50%, F 21%, S 20%", "motion": "bends C₂H₄O₆S₂ groups"}, {"frequency_cm-1": 240, "symmetry": "Ag", "relative_intensity": null, "raman_active": true, "kinetic_energy": "O 53%, S 23%", "motion": "bends C₂H₄O₆S₂ groups"}, {"frequency_cm-1": 241, "symmetry": "Bg", "relative_intensity": null, "raman_active": true, "kinetic_energy": "F 74%, O 20%"}, {"frequency_cm-1": 248, "symmetry": "Ag", "relative_intensity": null, "raman_active": true, "kinetic_energy": "F 87%"}, {"frequency_cm-1": 271, "symmetry": "Bu (⊥ b)", "relative_intensity": 16, "raman_active": false, "kinetic_energy": "F 87%"}, {"frequency_cm-1": 281, "symmetry": "Au (∥ b)", "relative_intensity": 0, "raman_active": false, "kinetic_energy": "F 92%"}, {"frequency_cm-1": 282, "symmetry": "Bg", "relative_intensity": null, "raman_active": true, "kinetic_energy": "F 68%, O 27%"}, {"frequency_cm-1": 296, "symmetry": "Ag", "relative_intensity": null, "raman_active": true, "kinetic_energy": "O 87%", "motion": "bends C₂H₄O₆S₂ groups"}, {"frequency_cm-1": 301, "symmetry": "Bg", "relative_intensity": null, "raman_active": true, "kinetic_energy": "O 62%, F 26%", "motion": "bends C₂H₄O₆S₂ groups"}, {"frequency_cm-1": 342, "symmetry": "Bg", "relative_intensity": null, "raman_active": true, "kinetic_energy": "O 67%, H 19%", "motion": "bends C₂H₄O₆S₂ groups"}, {"frequency_cm-1": 343, "symmetry": "Ag", "relative_intensity": null, "raman_active": true, "kinetic_energy": "O 63%, H 22%", "motion": "bends C₂H₄O₆S₂ groups"}, {"frequency_cm-1": 364, "symmetry": "Au (∥ b)", "relative_intensity": 1, "raman_active": false, "kinetic_energy": "O 60%, C 18%, H 17%", "motion": "bends C₂H₄O₆S₂ groups"}, {"frequency_cm-1": 366, "symmetry": "Bu (⊥ b)", "relative_intensity": 0, "raman_active": false, "kinetic_energy": "O 56%, C 20%, H 18%", "motion": "bends C₂H₄O₆S₂ groups"}, {"frequency_cm-1": 399, "symmetry": "Bu (⊥ b)", "relative_intensity": 2, "raman_active": false, "kinetic_energy": "O 56%, C 34%", "motion": "bends C₂H₄O₆S₂ groups"}, {"frequency_cm-1": 409, "symmetry": "Au (∥ b)", "relative_intensity": 0, "raman_active": false, "kinetic_energy": "O 54%, C 35%", "motion": "bends C₂H₄O₆S₂ groups"}, {"frequency_cm-1": 505, "symmetry": "Ag", "relative_intensity": null, "raman_active": true, "kinetic_energy": "O 78%, S 16%", "motion": "bends C₂H₄O₆S₂ groups"}, {"frequency_cm-1": 516, "symmetry": "Bg", "relative_intensity": null, "raman_active": true, "kinetic_energy": "O 79%", "motion": "bends C₂H₄O₆S₂ groups"}, {"frequency_cm-1": 522, "symmetry": "Bu (⊥ b)", "relative_intensity": 1, "raman_active": false, "kinetic_energy": "O 78%, S 16%", "motion": "bends C₂H₄O₆S₂ groups"}, {"frequency_cm-1": 523, "symmetry": "Bg", "relative_intensity": null, "raman_active": true, "kinetic_energy": "O 76%, S 18%", "motion": "bends C₂H₄O₆S₂ groups"}, {"frequency_cm-1": 525, "symmetry": "Ag", "relative_intensity": null, "raman_active": true, "kinetic_energy": "O 79%, S 16%", "motion": "bends C₂H₄O₆S₂ groups"}, {"frequency_cm-1": 525, "symmetry": "Au (∥ b)", "relative_intensity": 5, "raman_active": false, "kinetic_energy": "O 76%, S 17%", "motion": "bends C₂H₄O₆S₂ groups"}, {"frequency_cm-1": 538, "symmetry": "Au (∥ b)", "relative_intensity": 1, "raman_active": false, "kinetic_energy": "O 57%, C 23%", "motion": "bends C₂H₄O₆S₂ groups"}, {"frequency_cm-1": 543, "symmetry": "Bu (⊥ b)", "relative_intensity": 12, "raman_active": false, "kinetic_energy": "O 53%, C 25%", "motion": "bends C₂H₄O₆S₂ groups"}, {"frequency_cm-1": 560, "symmetry": "Bu (⊥ b)", "relative_intensity": 8, "raman_active": false, "kinetic_energy": "O 62%, S 19%, C 17%", "motion": "bends C₂H₄O₆S₂ groups"}, {"frequency_cm-1": 562, "symmetry": "Au (∥ b)", "relative_intensity": 0, "raman_active": false, "kinetic_energy": "O 62%, S 19%, C 17%", "motion": "bends C₂H₄O₆S₂ groups"}, {"frequency_cm-1": 626, "symmetry": "Bg", "relative_intensity": null, "raman_active": true, "kinetic_energy": "O 50%, S 34%", "motion": "bends C₂H₄O₆S₂ groups"}, {"frequency_cm-1": 641, "symmetry": "Ag", "relative_intensity": null, "raman_active": true, "kinetic_energy": "O 54%, S 31%", "motion": "bends C₂H₄O₆S₂ groups"}, {"frequency_cm-1": 757, "symmetry": "Bu (⊥ b)", "relative_intensity": 12, "raman_active": false, "kinetic_energy": "C 31%, S 27%, H 27%", "motion": "stretches C–S"}, {"frequency_cm-1": 765, "symmetry": "Au (∥ b)", "relative_intensity": 0, "raman_active": false, "kinetic_energy": "C 37%, S 35%, O 19%", "motion": "stretches C–S"}, {"frequency_cm-1": 778, "symmetry": "Bu (⊥ b)", "relative_intensity": 3, "raman_active": false, "kinetic_energy": "H 62%, C 21%", "motion": "bends C₂H₄O₆S₂ groups"}, {"frequency_cm-1": 782, "symmetry": "Au (∥ b)", "relative_intensity": 0, "raman_active": false, "kinetic_energy": "H 77%, C 17%", "motion": "bends C₂H₄O₆S₂ groups"}, {"frequency_cm-1": 818, "symmetry": "Ag", "relative_intensity": null, "raman_active": true, "kinetic_energy": "C 50%, H 17%, O 17%", "motion": "stretches C–S"}, {"frequency_cm-1": 821, "symmetry": "Bg", "relative_intensity": null, "raman_active": true, "kinetic_energy": "C 50%, O 18%, S 16%", "motion": "stretches C–S"}, {"frequency_cm-1": 979, "symmetry": "Ag", "relative_intensity": null, "raman_active": true, "kinetic_energy": "H 57%, C 35%", "motion": "bends C₂H₄O₆S₂ groups"}, {"frequency_cm-1": 986, "symmetry": "Bg", "relative_intensity": null, "raman_active": true, "kinetic_energy": "H 55%, C 36%", "motion": "bends C₂H₄O₆S₂ groups"}, {"frequency_cm-1": 1033, "symmetry": "Au (∥ b)", "relative_intensity": 0, "raman_active": false, "kinetic_energy": "O 78%, S 17%", "motion": "stretches S–O symmetrically"}, {"frequency_cm-1": 1036, "symmetry": "Bu (⊥ b)", "relative_intensity": 45, "raman_active": false, "kinetic_energy": "O 79%, S 17%", "motion": "stretches S–O symmetrically"}, {"frequency_cm-1": 1049, "symmetry": "Bg", "relative_intensity": null, "raman_active": true, "kinetic_energy": "C 52%, O 22%, H 18%"}, {"frequency_cm-1": 1052, "symmetry": "Ag", "relative_intensity": null, "raman_active": true, "kinetic_energy": "C 71%, H 22%", "motion": "stretches C–C"}, {"frequency_cm-1": 1068, "symmetry": "Bg", "relative_intensity": null, "raman_active": true, "kinetic_energy": "O 54%, C 28%", "motion": "stretches S–O symmetrically"}, {"frequency_cm-1": 1068, "symmetry": "Ag", "relative_intensity": null, "raman_active": true, "kinetic_energy": "O 71%, S 19%", "motion": "stretches S–O symmetrically"}, {"frequency_cm-1": 1132, "symmetry": "Bu (⊥ b)", "relative_intensity": 21, "raman_active": false, "kinetic_energy": "H 65%, O 23%", "motion": "bends C₂H₄O₆S₂ groups"}, {"frequency_cm-1": 1132, "symmetry": "Au (∥ b)", "relative_intensity": 0, "raman_active": false, "kinetic_energy": "H 88%", "motion": "bends C₂H₄O₆S₂ groups"}, {"frequency_cm-1": 1161, "symmetry": "Bu (⊥ b)", "relative_intensity": 77, "raman_active": false, "kinetic_energy": "O 47%, S 36%, H 17%", "motion": "stretches S–O antisymmetrically"}, {"frequency_cm-1": 1163, "symmetry": "Ag", "relative_intensity": null, "raman_active": true, "kinetic_energy": "O 54%, S 42%", "motion": "stretches S–O antisymmetrically"}, {"frequency_cm-1": 1175, "symmetry": "Au (∥ b)", "relative_intensity": 3, "raman_active": false, "kinetic_energy": "O 55%, S 39%", "motion": "stretches S–O antisymmetrically"}, {"frequency_cm-1": 1177, "symmetry": "Bg", "relative_intensity": null, "raman_active": true, "kinetic_energy": "O 55%, S 42%", "motion": "stretches S–O antisymmetrically"}, {"frequency_cm-1": 1204, "symmetry": "Ag", "relative_intensity": null, "raman_active": true, "kinetic_energy": "O 48%, S 37%", "motion": "stretches S–O antisymmetrically"}, {"frequency_cm-1": 1209, "symmetry": "Au (∥ b)", "relative_intensity": 100, "raman_active": false, "kinetic_energy": "O 52%, S 44%", "motion": "stretches S–O antisymmetrically"}, {"frequency_cm-1": 1213, "symmetry": "Bg", "relative_intensity": null, "raman_active": true, "kinetic_energy": "O 53%, S 42%", "motion": "stretches S–O antisymmetrically"}, {"frequency_cm-1": 1227, "symmetry": "Bu (⊥ b)", "relative_intensity": 3, "raman_active": false, "kinetic_energy": "O 45%, S 43%", "motion": "stretches S–O antisymmetrically"}, {"frequency_cm-1": 1233, "symmetry": "Bu (⊥ b)", "relative_intensity": 10, "raman_active": false, "kinetic_energy": "H 74%, C 21%", "motion": "bends C₂H₄O₆S₂ groups"}, {"frequency_cm-1": 1244, "symmetry": "Au (∥ b)", "relative_intensity": 1, "raman_active": false, "kinetic_energy": "H 72%, C 20%", "motion": "bends C₂H₄O₆S₂ groups"}, {"frequency_cm-1": 1287, "symmetry": "Bg", "relative_intensity": null, "raman_active": true, "kinetic_energy": "H 87%", "motion": "bends C₂H₄O₆S₂ groups"}, {"frequency_cm-1": 1308, "symmetry": "Ag", "relative_intensity": null, "raman_active": true, "kinetic_energy": "H 76%", "motion": "bends C₂H₄O₆S₂ groups"}, {"frequency_cm-1": 1323, "symmetry": "Ag", "relative_intensity": null, "raman_active": true, "kinetic_energy": "H 66%, C 31%", "motion": "bends C₂H₄O₆S₂ groups"}, {"frequency_cm-1": 1327, "symmetry": "Bg", "relative_intensity": null, "raman_active": true, "kinetic_energy": "H 66%, C 30%", "motion": "bends C₂H₄O₆S₂ groups"}, {"frequency_cm-1": 1439, "symmetry": "Ag", "relative_intensity": null, "raman_active": true, "kinetic_energy": "H 92%", "motion": "bends C₂H₄O₆S₂ groups"}, {"frequency_cm-1": 1456, "symmetry": "Au (∥ b)", "relative_intensity": 1, "raman_active": false, "kinetic_energy": "H 92%", "motion": "bends C₂H₄O₆S₂ groups"}, {"frequency_cm-1": 1457, "symmetry": "Bu (⊥ b)", "relative_intensity": 0, "raman_active": false, "kinetic_energy": "H 92%", "motion": "bends C₂H₄O₆S₂ groups"}, {"frequency_cm-1": 1461, "symmetry": "Bg", "relative_intensity": null, "raman_active": true, "kinetic_energy": "H 93%", "motion": "bends C₂H₄O₆S₂ groups"}, {"frequency_cm-1": 3053, "symmetry": "Ag", "relative_intensity": null, "raman_active": true, "kinetic_energy": "H 95%", "motion": "stretches C–H symmetrically"}, {"frequency_cm-1": 3055, "symmetry": "Bg", "relative_intensity": null, "raman_active": true, "kinetic_energy": "H 95%", "motion": "stretches C–H symmetrically"}, {"frequency_cm-1": 3065, "symmetry": "Au (∥ b)", "relative_intensity": 0, "raman_active": false, "kinetic_energy": "H 95%", "motion": "stretches C–H symmetrically"}, {"frequency_cm-1": 3065, "symmetry": "Bu (⊥ b)", "relative_intensity": 1, "raman_active": false, "kinetic_energy": "H 95%", "motion": "stretches C–H symmetrically"}, {"frequency_cm-1": 3123, "symmetry": "Ag", "relative_intensity": null, "raman_active": true, "kinetic_energy": "H 90%", "motion": "stretches C–H antisymmetrically"}, {"frequency_cm-1": 3123, "symmetry": "Bg", "relative_intensity": null, "raman_active": true, "kinetic_energy": "H 90%", "motion": "stretches C–H antisymmetrically"}, {"frequency_cm-1": 3138, "symmetry": "Bu (⊥ b)", "relative_intensity": 0, "raman_active": false, "kinetic_energy": "H 90%", "motion": "stretches C–H antisymmetrically"}, {"frequency_cm-1": 3140, "symmetry": "Au (∥ b)", "relative_intensity": 2, "raman_active": false, "kinetic_energy": "H 90%", "motion": "stretches C–H antisymmetrically"}]}, "ground_state": {"method": "r²SCAN+rVV10", "program": "dft", "energy_above_hull_meV_per_atom": 105, "magnetic_order": "none"}, "notes_on_the_results": {"notes": ["The Born charges, as means over directions and each element's atoms, are 2.75 for Ba, 0.09 for H, −0.24 for C, −1.47 for O, 3.09 for S and −1.36 for F. A line's dipole needn't follow from the mean Born charges, since their principal values run from −2.50 to −0.89 for O."]}, "run_times": {"this_property": ["r²SCAN+rVV10 finite-difference Γ-point phonons with their ground state (36 atoms, 24 k-points): 6.9 min on 16 vCPUs (Intel Xeon).", "r²SCAN DFPT permittivity and Born charges with their ground state (36 atoms, 24 k-points, further k-points of its own for the field's response): 10 s on 16 vCPUs (AMD EPYC).", "Together these used 1.9 vCPU-hours."]}}